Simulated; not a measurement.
{"formula": "VFe2AlB4", "space_group": "Pmmm", "property": "orbital make-up of the electronic states", "method": {"name": "r²SCAN, with Löwdin's projections of the states", "program": "our DFT code", "known_error": "In our tests on 61 crystals, our DFT code and VASP agreed within 0.05 eV on a centre and 1 point on a share nine times in ten, but another choice of orbitals often changes a share by 10 to 60% of itself, and typically moves a centre by 0.1 eV, or by 0.3 for an early metal's d and 0.7 for a metal's p."}, "notes": ["Our DFT code projects the states on free atoms' orbitals, made orthogonal by Löwdin's method, and our own script averages over energy, so counts and shares are approximate.", "A shell's centre is the mean energy of the middle 80% of its filled states, over all its element's atoms, and its marks are the means around their 10% and 90% points. Its count includes its share of the bonds, so a formally empty shell has one too.", "Energies are from the Fermi level, and states are counted down to −12 eV, or −17 for V 3d, Al 3p and B 2p. A shell may have gaps between its marks, so its centre is a mean and needn't be a level. Weight in a distant band can pull a mark far out, and the centre too.", "Densities of states are of both spins, and are converged to about 5%, except beside narrow peaks and in dips. Those at the Fermi level are averaged over about 0.1 eV, so beside a steep edge they take in its tail.", "The rest of the states lies in shells that aren't named, such as most elements' outer s, or in no orbital, as between the atoms. Most metals' empty p shells aren't projected on, so their neighbours' counts and shares take in part of that weight.", "The remaining notes are on the crystal's structure and ground state.", "r²SCAN puts the magnetic metals Cr, Fe and Co too low in energy beside many of their compounds, so one that has been made can seem unstable, most of all where that element is among its competing phases.", "r²SCAN can give a metal moments that are too large, or that the real one lacks, and can choose the wrong order."], "structure": {"cell": {"a": 2.929, "b": 2.929, "c": 8.005}, "sites": [["V", "1a", 0, 0, 0], ["Fe", "2r", 0, 0.5, 0.2996], ["Al", "1d", 0.5, 0, 0.5], ["B", "2s", 0.5, 0, 0.2232], ["B", "2t", 0.5, 0.5, 0.1088]], "relaxed_in": "r²SCAN", "starting_structure": "a calculated one, made by putting other elements into a structure from the Materials Project or the Crystallography Open Database and relaxing it with the learned potential PET-OMat"}, "values": {"filled_shells": {"V 3d": {"electrons_per_atom": 3.9, "centre_eV": -3.4, "lower_mark_eV": -8.3, "upper_mark_eV": -0.7}, "Fe 3d": {"electrons_per_atom": 6.9, "centre_eV": -2.7, "lower_mark_eV": -5.6, "upper_mark_eV": -0.9}, "Al 3p": {"electrons_per_atom": 2.2, "centre_eV": -4.83, "lower_mark_eV": -9.8, "upper_mark_eV": -1.9}, "B 2p": {"electrons_per_atom": 2.6, "centre_eV": -6.11, "lower_mark_eV": -10.8, "upper_mark_eV": -2.6}}, "states_at_the_fermi_level_per_eV_per_atom": 0.21, "mean_states_per_eV_per_atom_in_ranges_from_the_fermi_level": {"−1.5 to 0 eV": 0.48, "−0.3 to 0 eV": 0.2, "0 to 0.3 eV": 0.21, "0 to 1.5 eV": 0.43}, "shares_at_the_fermi_level_percent": {"Fe 3d": 47, "V 3d": 36, "B 2p": 11, "Al 3p": 4, "the rest": 3}, "states_at_the_fermi_level_per_eV_per_atom_of_its_element": {"V 3d": 0.61, "Fe 3d": 0.4, "Al 3p": 0.06, "B 2p": 0.046}}, "ground_state": {"method": "r²SCAN", "program": "our DFT code", "energy_above_hull_meV_per_atom": 3, "magnetic_order": "antiferromagnetic"}, "notes_on_the_results": {"notes": ["Within 1.5 eV of the Fermi level the density of states, per eV and atom and averaged over about 0.1 eV, is highest (0.87) at −1.05 eV. It stays above half of that from −1.93 to −0.63 eV, which reaches beyond those 1.5 eV. Within 1.5 eV of the Fermi level it is lowest (0.15) at −0.30 eV."]}, "run_times": {"this_property": ["Our DFT code, r²SCAN single point with density of states (16 atoms, 432 k-points, 1,936-point k-mesh for the density of states, spin-polarised): 44 s on 16 vCPUs (AMD EPYC)."]}}